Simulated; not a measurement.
{"material": "Ge/Zn₀.₆₂₅Cd₀.₃₇₅S₀.₃₇₅Se₀.₆₂₅ on GaAs(110)", "family": "junctions between semiconductors of different families", "design": {"substrate": "GaAs", "face": "110", "first": "Ge", "second": "Zn0.625Cd0.375S0.375Se0.625"}, "junction": "Ge/Zn₀.₆₂₅Cd₀.₃₇₅S₀.₃₇₅Se₀.₆₂₅ on GaAs(110)", "substrate": "GaAs", "face": "110", "method": "VASP. Each layer is strained to the substrate's lattice and relaxed in r²SCAN+rVV10. Its band edges are HSE06's, plus the shift that spin–orbit coupling gives the valence edge in r²SCAN. A superlattice of the two, relaxed in r²SCAN, lines them up. An alloy's conduction edge is the centre of its lowest unfolded valley. Its valence edge comes from the centre of its cell's three top levels, split again by the standard three-band formula, with its parents' calculated splitting under this strain and the cell's own strength of spin–orbit coupling.", "check_against_measurements": {"summary": "Against 14 measured junctions between families, the barrier for holes missed by 0.38 eV on average and by up to 0.75. Ten have germanium or its tin alloy as one side, six of them from one laboratory, and all ten steps came out too large in size. Only two join a III–V to a II–VI, and both came out about 0.2 eV too small. The other two, with silicon and copper chloride, came out 0.6 eV too small, and silicon-rich layers were left out of these rules after that was seen. Ten were measured on (001), where the offset depends on the interface's make-up, and all were calculated on (110). Barriers for electrons missed by 0.34 on average, their changes were no better than predicting none, and the gaps weren't scored.", "properties": {"barrier for holes": {"bar": "missed, with values 0.38 eV off on average against a bar of 0.34, though its error in a change is 0.17 where predicting no change has 0.49", "least_change_taken_as_resolved": "0.65 eV"}}, "failed": {"barrier for electrons": "an error in a change of 0.34 eV, against a bar of 0.17 and 0.33 for predicting no change"}}, "limits": "The atoms are at rest and the interfaces abrupt. Each layer is taken as coherent and uniform, whether or not it could be grown so. This method's gaps are mostly too small, by up to about 0.3 eV in cubic III–V compounds, 0.5 in cubic II–VI ones and 0.9 in ZnO, so it can close a narrow gap that is really open. Real interfaces between families mix and dope each other, which is left out. Against the centre of the top levels in cells of 256 atoms, in r²SCAN without spin–orbit coupling, an alloy's valence edge was mostly within 0.04 eV, but up to 0.12 too low in alloys of very unlike anions, whose highest, partly localised level lay up to 0.18 above it. The small cell also mixes the valleys, so the conduction edge can lie 0.3 eV above the cell's lowest level, and is then uncertain by about 0.1.", "definition": "A barrier is the step in energy that a carrier meets in passing from the first layer into the second, as the mean of the superlattice's two interfaces. For electrons it is the second layer's conduction edge less the first's, and for holes the first layer's valence edge less the second's.", "barriers_eV": {"HSE06": {"electrons": -0.182, "holes": 1.567}, "HSE06 with spin–orbit coupling": {"electrons": -0.182, "holes": 1.585}}, "alignment_as_calculated": "of type II, with electrons in the second layer and holes in the first, whose edges lie 0.53 eV apart (within the method's error of touching), though its smaller barrier is near enough to zero for the method's error to change the type", "first_layer": {"material": "Ge", "cell": "four atoms", "unstrained_a_by_Vegards_law_A": 5.65, "mean_strain_in_plane_percent": 0.02, "strain_along_growth_axis_percent": 0.04, "mean_tensile_stress_in_plane_GPa": -0.0, "mean_bond_lengths_A": {"Ge–Ge": 2.447}, "band_gap_eV": {"HSE06": 0.806, "HSE06 with spin–orbit coupling": 0.711}, "HSE06_valleys_above_conduction_edge_eV": {"L": [0.0, 0.0, -0.0, -0.0], "Γ": [0.08], "Δ": [0.24, 0.24, 0.24], "X": [0.44, 0.44, 0.44]}, "r2SCAN_splitting_of_top_two_valence_bands_eV": 0.002, "structure_before_relaxing": {"cell_A": [[3.996, 0.0, 0.0], [0.0, 5.651, 0.0], [0.0, 0.0, 3.995]], "symbols": ["Ge", "Ge", "Ge", "Ge"], "positions_A": [[0.0, 0.0, 0.999], [0.0, 1.413, 2.996], [1.998, 2.826, 2.996], [1.998, 4.238, 0.999]]}, "structure_after_relaxing": {"cell_A": [[3.996, 0.0, 0.0], [0.0, 5.651, 0.0], [0.0, 0.0, 3.997]], "symbols": ["Ge", "Ge", "Ge", "Ge"], "positions_A": [[0.0, 0.0, 0.999], [-0.0, 1.413, 2.998], [1.998, 2.826, 2.998], [1.998, 4.238, 0.999]]}}, "second_layer": {"material": "Zn0.625Cd0.375S0.375Se0.625", "cell": "one special quasirandom structure of 32 atoms", "unstrained_a_by_Vegards_law_A": 5.723, "mean_strain_in_plane_percent": -1.26, "strain_along_growth_axis_percent": 0.85, "mean_tensile_stress_in_plane_GPa": -1.4, "mean_bond_lengths_A": {"Cd–S": 2.514, "Cd–Se": 2.61, "Zn–S": 2.349, "Zn–Se": 2.441}, "band_gap_eV": {"HSE06": 2.191, "HSE06 with spin–orbit coupling": 2.113}, "HSE06_valleys_above_conduction_edge_eV": {"Γ": [0.0], "L": [1.56, 1.59, 1.4, 1.41], "X": [1.73, 1.73, 1.58], "Δ": [1.87, 1.86, 1.71]}, "splitting_of_top_two_valence_bands_from_its_parents_under_this_strain_eV": 0.071, "small_cells_own_highest_level_above_the_valence_edge_eV": 0.003, "structure_before_relaxing": {"cell_A": [[7.992, 0.0, 0.0], [0.0, 11.302, 0.0], [0.0, 0.0, 8.155]], "symbols": ["Zn", "S", "Zn", "S", "Cd", "Se", "Zn", "Se", "Zn", "S", "Cd", "Se", "Zn", "S", "Cd", "S", "Cd", "Se", "Zn", "Se", "Cd", "Se", "Zn", "Se", "Zn", "S", "Zn", "Se", "Cd", "Se", "Zn", "Se"], "positions_A": [[0.0, 0.0, 1.019], [0.0, 1.413, 3.058], [1.998, 2.826, 3.058], [1.998, 4.238, 1.019], [0.0, 0.0, 5.097], [0.0, 1.413, 7.136], [1.998, 2.826, 7.136], [1.998, 4.238, 5.097], [0.0, 5.651, 1.019], [0.0, 7.064, 3.058], [1.998, 8.476, 3.058], [1.998, 9.889, 1.019], [0.0, 5.651, 5.097], [0.0, 7.064, 7.136], [1.998, 8.476, 7.136], [1.998, 9.889, 5.097], [3.996, 0.0, 1.019], [3.996, 1.413, 3.058], [5.994, 2.826, 3.058], [5.994, 4.238, 1.019], [3.996, 0.0, 5.097], [3.996, 1.413, 7.136], [5.994, 2.826, 7.136], [5.994, 4.238, 5.097], [3.996, 5.651, 1.019], [3.996, 7.064, 3.058], [5.994, 8.476, 3.058], [5.994, 9.889, 1.019], [3.996, 5.651, 5.097], [3.996, 7.064, 7.136], [5.994, 8.476, 7.136], [5.994, 9.889, 5.097]]}, "structure_after_relaxing": {"cell_A": [[7.992, 0.0, 0.0], [0.0, 11.302, 0.0], [0.0, 0.0, 8.163]], "symbols": ["Zn", "S", "Zn", "S", "Cd", "Se", "Zn", "Se", "Zn", "S", "Cd", "Se", "Zn", "S", "Cd", "S", "Cd", "Se", "Zn", "Se", "Cd", "Se", "Zn", "Se", "Zn", "S", "Zn", "Se", "Cd", "Se", "Zn", "Se"], "positions_A": [[-0.032, 0.117, 1.099], [0.0, 1.532, 2.938], [1.891, 2.931, 2.958], [1.971, 4.322, 1.044], [-0.007, 0.098, 5.031], [-0.0, 1.504, 7.259], [1.946, 2.993, 7.248], [1.861, 4.191, 5.087], [0.026, 5.653, 1.029], [-0.088, 6.879, 3.055], [1.959, 8.352, 3.072], [1.889, 9.979, 1.05], [-0.034, 5.703, 5.102], [-0.086, 6.872, 7.154], [1.883, 8.44, 7.127], [1.969, 9.852, 5.073], [4.094, 0.033, 1.019], [3.978, 1.64, 3.065], [6.082, 2.861, 3.02], [6.005, 4.269, 1.037], [4.008, -0.005, 5.099], [3.973, 1.639, 7.135], [6.023, 2.922, 7.175], [6.12, 4.145, 5.083], [3.953, 5.598, 1.086], [4.09, 7.015, 2.922], [6.041, 8.286, 3.012], [6.164, 9.757, 1.041], [4.013, 5.655, 5.042], [4.07, 7.021, 7.273], [6.108, 8.35, 7.186], [6.031, 9.625, 5.082]]}}, "superlattice_before_relaxing": {"cell_A": [[7.992, 0.0, 0.0], [0.0, 11.302, 0.0], [0.0, 0.0, 32.313]], "symbols": ["Ge", "Ge", "Ge", "Ge", "Ge", "Ge", "Ge", "Ge", "Ge", "Ge", "Ge", "Ge", "Ge", "Ge", "Ge", "Ge", "Ge", "Ge", "Ge", "Ge", "Ge", "Ge", "Ge", "Ge", "Ge", "Ge", "Ge", "Ge", "Ge", "Ge", "Ge", "Ge", "Ge", "Ge", "Ge", "Ge", "Ge", "Ge", "Ge", "Ge", "Ge", "Ge", "Ge", "Ge", "Ge", "Ge", "Ge", "Ge", "Ge", "Ge", "Ge", "Ge", "Ge", "Ge", "Ge", "Ge", "Ge", "Ge", "Ge", "Ge", "Ge", "Ge", "Ge", "Ge", "Zn", "S", "Zn", "S", "Cd", "Se", "Zn", "Se", "Zn", "S", "Cd", "Se", "Zn", "S", "Cd", "S", "Cd", "Se", "Zn", "Se", "Cd", "Se", "Zn", "Se", "Zn", "S", "Zn", "Se", "Cd", "Se", "Zn", "Se", "Zn", "S", "Zn", "S", "Cd", "Se", "Zn", "Se", "Zn", "S", "Cd", "Se", "Zn", "S", "Cd", "S", "Cd", "Se", "Zn", "Se", "Cd", "Se", "Zn", "Se", "Zn", "S", "Zn", "Se", "Cd", "Se", "Zn", "Se"], "positions_A": [[0.0, 0.0, 0.999], [0.0, 1.413, 2.998], [1.998, 2.826, 2.998], [1.998, 4.238, 0.999], [0.0, 0.0, 4.996], [0.0, 1.413, 6.994], [1.998, 2.826, 6.994], [1.998, 4.238, 4.996], [0.0, 0.0, 8.993], [0.0, 1.413, 10.991], [1.998, 2.826, 10.991], [1.998, 4.238, 8.993], [0.0, 0.0, 12.99], [0.0, 1.413, 14.988], [1.998, 2.826, 14.988], [1.998, 4.238, 12.99], [0.0, 5.651, 0.999], [0.0, 7.064, 2.998], [1.998, 8.477, 2.998], [1.998, 9.889, 0.999], [0.0, 5.651, 4.996], [0.0, 7.064, 6.994], [1.998, 8.477, 6.994], [1.998, 9.889, 4.996], [0.0, 5.651, 8.993], [0.0, 7.064, 10.991], [1.998, 8.477, 10.991], [1.998, 9.889, 8.993], [0.0, 5.651, 12.99], [0.0, 7.064, 14.988], [1.998, 8.477, 14.988], [1.998, 9.889, 12.99], [3.996, 0.0, 0.999], [3.996, 1.413, 2.998], [5.994, 2.826, 2.998], [5.994, 4.238, 0.999], [3.996, 0.0, 4.996], [3.996, 1.413, 6.994], [5.994, 2.826, 6.994], [5.994, 4.238, 4.996], [3.996, 0.0, 8.993], [3.996, 1.413, 10.991], [5.994, 2.826, 10.991], [5.994, 4.238, 8.993], [3.996, 0.0, 12.99], [3.996, 1.413, 14.988], [5.994, 2.826, 14.988], [5.994, 4.238, 12.99], [3.996, 5.651, 0.999], [3.996, 7.064, 2.998], [5.994, 8.477, 2.998], [5.994, 9.889, 0.999], [3.996, 5.651, 4.996], [3.996, 7.064, 6.994], [5.994, 8.477, 6.994], [5.994, 9.889, 4.996], [3.996, 5.651, 8.993], [3.996, 7.064, 10.991], [5.994, 8.477, 10.991], [5.994, 9.889, 8.993], [3.996, 5.651, 12.99], [3.996, 7.064, 14.988], [5.994, 8.477, 14.988], [5.994, 9.889, 12.99], [7.96, 0.117, 17.086], [0.0, 1.532, 18.925], [1.891, 2.931, 18.946], [1.971, 4.322, 17.031], [7.985, 0.098, 21.018], [7.992, 1.504, 23.246], [1.946, 2.993, 23.236], [1.861, 4.191, 21.074], [0.026, 5.653, 17.017], [7.904, 6.879, 19.043], [1.959, 8.352, 19.059], [1.889, 9.979, 17.038], [7.958, 5.703, 21.089], [7.906, 6.872, 23.141], [1.883, 8.44, 23.114], [1.969, 9.852, 21.06], [4.094, 0.033, 17.006], [3.978, 1.64, 19.053], [6.082, 2.861, 19.008], [6.005, 4.269, 17.024], [4.008, 11.297, 21.086], [3.973, 1.639, 23.122], [6.023, 2.922, 23.163], [6.12, 4.145, 21.071], [3.953, 5.598, 17.073], [4.09, 7.015, 18.909], [6.041, 8.286, 18.999], [6.164, 9.757, 17.029], [4.013, 5.655, 21.029], [4.07, 7.021, 23.26], [6.108, 8.35, 23.173], [6.031, 9.625, 21.069], [7.96, 0.117, 25.249], [0.0, 1.532, 27.088], [1.891, 2.931, 27.108], [1.971, 4.322, 25.194], [7.985, 0.098, 29.181], [7.992, 1.504, 31.409], [1.946, 2.993, 31.398], [1.861, 4.191, 29.237], [0.026, 5.653, 25.179], [7.904, 6.879, 27.205], [1.959, 8.352, 27.222], [1.889, 9.979, 25.2], [7.958, 5.703, 29.252], [7.906, 6.872, 31.304], [1.883, 8.44, 31.277], [1.969, 9.852, 29.223], [4.094, 0.033, 25.169], [3.978, 1.64, 27.215], [6.082, 2.861, 27.17], [6.005, 4.269, 25.187], [4.008, 11.297, 29.249], [3.973, 1.639, 31.285], [6.023, 2.922, 31.325], [6.12, 4.145, 29.233], [3.953, 5.598, 25.236], [4.09, 7.015, 27.072], [6.041, 8.286, 27.162], [6.164, 9.757, 25.191], [4.013, 5.655, 29.192], [4.07, 7.021, 31.423], [6.108, 8.35, 31.336], [6.031, 9.625, 29.232]]}, "superlattice_after_relaxing": {"cell_A": [[7.992, 0.0, 0.0], [0.0, 11.302, 0.0], [0.0, 0.0, 32.313]], "symbols": ["Ge", "Ge", "Ge", "Ge", "Ge", "Ge", "Ge", "Ge", "Ge", "Ge", "Ge", "Ge", "Ge", "Ge", "Ge", "Ge", "Ge", "Ge", "Ge", "Ge", "Ge", "Ge", "Ge", "Ge", "Ge", "Ge", "Ge", "Ge", "Ge", "Ge", "Ge", "Ge", "Ge", "Ge", "Ge", "Ge", "Ge", "Ge", "Ge", "Ge", "Ge", "Ge", "Ge", "Ge", "Ge", "Ge", "Ge", "Ge", "Ge", "Ge", "Ge", "Ge", "Ge", "Ge", "Ge", "Ge", "Ge", "Ge", "Ge", "Ge", "Ge", "Ge", "Ge", "Ge", "Zn", "S", "Zn", "S", "Cd", "Se", "Zn", "Se", "Zn", "S", "Cd", "Se", "Zn", "S", "Cd", "S", "Cd", "Se", "Zn", "Se", "Cd", "Se", "Zn", "Se", "Zn", "S", "Zn", "Se", "Cd", "Se", "Zn", "Se", "Zn", "S", "Zn", "S", "Cd", "Se", "Zn", "Se", "Zn", "S", "Cd", "Se", "Zn", "S", "Cd", "S", "Cd", "Se", "Zn", "Se", "Cd", "Se", "Zn", "Se", "Zn", "S", "Zn", "Se", "Cd", "Se", "Zn", "Se"], "positions_A": [[-0.02, 0.091, 1.169], [-0.013, 1.647, 3.045], [1.997, 3.036, 2.998], [1.994, 4.335, 0.921], [-0.002, 0.191, 5.016], [-0.006, 1.613, 7.007], [1.99, 3.027, 7.02], [1.998, 4.43, 5.011], [-0.008, 0.199, 9.0], [-0.011, 1.602, 10.999], [1.994, 3.006, 11.03], [1.991, 4.434, 9.029], [-0.002, 0.21, 13.004], [-0.017, 1.511, 15.068], [1.968, 2.949, 14.958], [1.987, 4.46, 13.016], [-0.015, 5.722, 1.04], [-0.004, 7.28, 2.961], [1.997, 8.684, 3.053], [1.988, 10.046, 1.049], [0.001, 5.846, 4.967], [-0.002, 7.256, 6.98], [1.991, 8.672, 7.034], [1.994, 10.08, 5.047], [-0.007, 5.851, 8.99], [-0.006, 7.277, 10.981], [1.995, 8.681, 11.003], [1.992, 10.095, 9.013], [-0.0, 5.868, 12.972], [0.015, 7.086, 15.082], [1.977, 8.517, 14.866], [1.991, 10.098, 12.997], [4.029, 0.067, 1.127], [4.007, 1.626, 3.015], [5.99, 3.051, 3.047], [5.989, 4.313, 0.968], [3.99, 0.194, 5.002], [3.991, 1.618, 6.988], [5.99, 3.028, 7.021], [5.988, 4.449, 5.036], [3.992, 0.197, 8.971], [3.994, 1.595, 10.966], [5.985, 3.015, 11.01], [5.989, 4.435, 9.018], [3.986, 0.213, 12.971], [3.996, 1.593, 14.969], [6.01, 2.936, 14.864], [5.995, 4.477, 12.976], [4.0, 5.704, 1.131], [3.995, 7.274, 3.014], [5.99, 8.689, 3.006], [6.021, 9.948, 0.91], [3.988, 5.852, 5.01], [3.987, 7.262, 7.008], [5.99, 8.668, 7.019], [5.989, 10.082, 5.02], [3.991, 5.847, 9.002], [3.989, 7.265, 10.992], [5.984, 8.683, 11.033], [5.988, 10.086, 9.018], [3.987, 5.87, 12.992], [3.973, 7.122, 15.085], [6.008, 8.487, 14.943], [5.988, 10.092, 13.057], [7.957, 0.046, 16.958], [0.016, 1.336, 18.915], [1.906, 2.726, 18.949], [1.986, 4.158, 17.034], [7.99, -0.084, 21.014], [8.0, 1.307, 23.242], [1.959, 2.786, 23.216], [1.867, 3.993, 21.07], [0.062, 5.605, 17.0], [7.906, 6.679, 19.113], [1.959, 8.15, 18.997], [1.892, 9.798, 16.953], [7.961, 5.494, 21.134], [7.92, 6.684, 23.156], [1.894, 8.26, 23.053], [1.974, 9.665, 20.991], [4.066, -0.008, 16.918], [3.984, 1.447, 19.089], [6.087, 2.655, 18.963], [5.996, 4.172, 17.006], [4.019, 11.096, 21.113], [3.98, 1.429, 23.15], [6.026, 2.712, 23.144], [6.129, 3.932, 21.046], [3.924, 5.589, 16.942], [4.088, 6.811, 18.931], [6.037, 8.061, 19.027], [6.126, 9.662, 17.13], [4.026, 5.443, 21.043], [4.078, 6.836, 23.252], [6.12, 8.153, 23.16], [6.044, 9.438, 21.069], [7.968, -0.086, 25.238], [0.008, 1.341, 27.065], [1.9, 2.737, 27.05], [1.98, 4.126, 25.155], [7.993, -0.119, 29.139], [7.997, 1.355, 31.361], [1.977, 2.856, 31.353], [1.87, 3.99, 29.166], [0.029, 5.445, 25.174], [7.903, 6.666, 27.192], [1.961, 8.137, 27.174], [1.896, 9.776, 25.161], [7.954, 5.489, 29.239], [7.893, 6.823, 31.237], [1.868, 8.468, 31.391], [1.971, 9.64, 29.166], [4.098, -0.164, 25.209], [3.98, 1.446, 27.254], [6.084, 2.664, 27.144], [6.004, 4.068, 25.162], [4.009, 11.071, 29.268], [3.991, 1.389, 31.362], [6.012, 2.828, 31.414], [6.123, 3.917, 29.228], [3.959, 5.405, 25.217], [4.093, 6.799, 27.065], [6.042, 8.07, 27.104], [6.168, 9.563, 25.165], [4.029, 5.444, 29.197], [4.081, 6.977, 31.349], [6.115, 8.395, 31.369], [6.037, 9.435, 29.136]]}, "run_times": ["r²SCAN+rVV10 relaxation of a strained layer in VASP, 2 runs (4 to 32 atoms): 121 to 2,295 s each on 16 vCPUs (AMD EPYC, Intel Xeon).", "r²SCAN and HSE06 levels of a strained layer in VASP, 2 runs (4 to 32 atoms): 413 to 2,281 s each on 16 vCPUs (AMD EPYC).", "r²SCAN levels of a strained layer, without and with spin–orbit coupling, in VASP, 2 runs (4 to 32 atoms): 45 to 731 s each on 16 vCPUs (AMD EPYC, Intel Xeon).", "r²SCAN relaxation of the superlattice in VASP, 2 runs (128 atoms): 1,452 to 4,359 s each on 60 vCPUs (AMD EPYC)."]}